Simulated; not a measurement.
{"material": "amorphous SiO₂/largely crystalline HfO₂ with an oxide layer of 75% Pa and 25% Nb", "family": "dipole layers between amorphous silica and largely crystalline hafnia", "design": {"dopant": "Nb", "codopant": "Pa", "share": 75}, "added_cations_1e14_per_cm2": {"Nb": 1.81, "Pa": 5.44}, "method": "Learned potentials made this structure. NEP89 quenched the two films, and PET-MAD relaxed them, and then, with every mass set to 25 u, melted the middle of the stack at 5000 K, held it at 3200 K for 4.5 ps, cooled it to 1400 K in 9 ps and then to 100 K, and relaxed it. r²SCAN at 500 eV (PAW, Γ point, dipole correction) then relaxed it for up to 12 steps, towards 0.12 eV/Å. Atoms tagged 0 stayed where the potentials put them, and those tagged 2 moved as one body. The undoped stacks' and crystalline oxides' values were calculated beforehand in the DFT code, with the same PAW files. A threshold shift is the vacuum step of a blank, which is the same stack with a layer of HfO₂, less this stack's.", "check_against_measurements": "This method missed its check: for six elements, differences between mean shifts were 0.32 V off, where 0.25 was allowed and predicting no change gives 0.44. That supports a large change's direction, and not its size. The other quantities are unchecked. No measured shift was compared for Nb. No measured shift was compared for Pa.", "limits": "There is no silicon channel, gate metal or fixed charge, and the layer was put at the interface by hand. The potentials have no explicit long-range electrostatics. PET-MAD's energies favour large dipoles more than r²SCAN's do, so it probably exaggerates differences between layers. The slab's free faces can set its gap. The melt's height is fixed by an assumed volume for each oxide, which the added thickness mostly repeats.", "note": "This is one small glass. Its step scatters from glass to glass by 0.6 to 1.2 V, depending on the layer, so only the mean of many is a prediction. A state's shares are as the DFT code divides it among the atoms, and another division would give other shares.", "zero_of_the_shifts": "The blank only adds HfO₂ to HfO₂, which should shift nothing, yet its vacuum step lies 0.26 ± 0.05 V from that of the stack with no layer, for an unknown cause. So the zero of these shifts is unsure by about that much, and those from the blank were mostly more negative than the measured ones. This layer's mean shift is negative from the blank and positive from the stack with no layer, so the calculation doesn't show which way it moves a threshold.", "threshold_shift_of_all_cells_V": {"mean": -0.155, "standard_error": 0.06, "cells": 128, "mean_from_the_stack_with_no_layer": 0.11}, "r2SCAN": {"vacuum_step_hafnia_less_silica_eV": -1.218, "slab_gap_eV": 2.995, "highest_filled_state_shares": {"O": 0.95, "Si": 0.0, "Hf": 0.05, "Pa": 0.0, "Nb": 0.0}, "lowest_empty_state_shares": {"O": 0.11, "Si": 0.0, "Hf": 0.01, "Pa": 0.87, "Nb": 0.01}, "threshold_shift_V": -0.058, "largest_force_left_eV_per_angstrom": 0.073, "dopants": {"Nb": {"effective_coordination_number": 4.78, "oxygen_bond_angstrom": 1.927, "share_of_its_oxygens_on_Si": 0.09, "share_of_its_oxygens_on_Hf": 0.64}, "Pa": {"effective_coordination_number": 5.63, "oxygen_bond_angstrom": 2.183, "share_of_its_oxygens_on_Si": 0.04, "share_of_its_oxygens_on_Hf": 0.74}}, "Si_O_Si_bridges": 45, "oxygens_on_one_Si": 6, "O_O_bonds": 0}, "structure_from_the_learned_potentials": {"cell_angstrom": [10.5, 10.5, 30.0], "elements": "O O O O O O Si O Si Si Si O O O O O Si Si Si O O O O O O Si Si Si O O O Si O O O O Si O O O O Si O O O O Si Si O O Si Si O O Si O O O O O Si Si Si Si O O O Si O O O Si O O Hf O O Hf Hf Hf O O O Hf O O O O Hf O O O Hf O O Hf O O O O Hf O Hf O O Hf O O O O O O Hf Hf Hf O Hf Hf O O O Hf Hf O Hf O O O Hf O Hf O O O O O O O O Hf Hf O O Hf Pa O O Pa O Pa O O O O O O O Pa O O O O O Pa Nb O O O Nb Pa O O", "tags": "0100011001001011101011011001110111101000011011110111000011000001101010102222111211211221221221212221112212222111221111111222111212112121212222111111111111111111111111111111", "positions_angstrom": [[2.609, 7.785, 8.305], [6.372, 4.566, 14.321], [5.663, 5.964, 8.522], [4.306, 8.141, 6.357], [8.296, 1.01, 6.194], [6.842, 6.785, 12.23], [8.545, 2.649, 11.2], [8.242, 5.737, 7.517], [5.286, 4.387, 8.456], [10.003, 5.987, 12.985], [10.488, 8.053, 6.471], [6.395, 3.799, 7.447], [2.824, 3.555, 12.587], [2.153, 3.563, 5.737], [4.997, 3.794, 9.922], [1.585, 9.906, 8.962], [1.883, 4.678, 11.922], [8.825, 5.439, 6.031], [1.319, 8.314, 9.061], [3.838, 4.085, 7.794], [7.219, 10.058, 10.002], [3.64, 3.997, 18.625], [0.274, 1.742, 6.027], [7.16, 2.721, 10.389], [8.54, 1.095, 11.757], [6.728, 1.001, 6.524], [0.624, 3.317, 6.271], [2.729, 10.263, 13.726], [7.747, 7.087, 9.737], [9.648, 3.155, 10.11], [6.477, 1.127, 8.152], [5.888, 0.151, 9.267], [0.539, 4.736, 12.829], [10.066, 10.177, 10.472], [5.06, 1.087, 10.287], [6.797, 8.0, 7.541], [0.623, 3.333, 9.439], [1.538, 8.068, 5.953], [9.853, 0.628, 8.221], [2.889, 5.972, 6.282], [6.051, 10.086, 6.1], [1.724, 7.621, 12.151], [1.237, 1.835, 9.65], [4.785, 4.361, 5.377], [3.348, 0.885, 12.724], [2.569, 6.187, 12.113], [3.853, 2.399, 13.074], [0.454, 0.451, 9.371], [9.567, 6.902, 5.733], [1.51, 4.36, 10.357], [8.522, 10.164, 10.99], [8.048, 7.244, 11.302], [9.976, 4.324, 5.701], [4.895, 9.647, 8.422], [7.15, 6.618, 8.334], [6.222, 2.207, 5.54], [3.678, 10.11, 15.053], [1.284, 7.899, 10.625], [7.487, 4.775, 5.268], [0.604, 3.731, 7.825], [3.409, 4.463, 6.26], [5.507, 8.925, 7.103], [6.265, 3.812, 5.826], [5.608, 2.555, 10.74], [2.568, 8.814, 12.905], [0.049, 7.833, 8.123], [8.924, 5.802, 14.157], [2.859, 7.511, 6.722], [9.338, 6.291, 11.543], [9.984, 9.557, 6.122], [8.427, 8.769, 11.792], [9.77, 0.587, 6.614], [8.767, 3.593, 22.718], [1.774, 8.844, 22.725], [7.017, 10.258, 23.203], [3.517, 1.198, 24.732], [0.046, 9.918, 20.975], [1.675, 3.672, 20.329], [1.928, 8.68, 20.66], [5.269, 2.345, 24.306], [1.283, 0.364, 14.185], [3.9, 0.941, 17.318], [3.522, 8.889, 24.683], [0.359, 0.81, 18.935], [2.046, 9.826, 18.981], [1.77, 6.122, 22.915], [7.02, 6.448, 24.727], [9.958, 6.298, 17.412], [7.019, 5.007, 23.202], [1.77, 3.594, 22.721], [3.476, 7.578, 20.936], [5.272, 3.591, 22.719], [3.518, 10.257, 23.207], [9.336, 9.885, 18.678], [8.769, 8.842, 22.721], [8.714, 9.033, 20.447], [0.02, 6.448, 24.73], [5.268, 0.87, 22.918], [7.019, 1.199, 24.728], [7.644, 2.199, 19.691], [6.808, 6.394, 14.158], [9.774, 1.992, 17.551], [8.768, 2.345, 24.303], [3.52, 3.64, 24.677], [1.87, 8.289, 15.931], [1.771, 7.593, 24.308], [1.769, 0.872, 22.917], [0.018, 1.2, 24.73], [3.521, 6.446, 24.728], [3.566, 10.162, 21.121], [0.925, 7.256, 19.718], [8.742, 7.102, 20.098], [0.019, 10.259, 23.206], [3.519, 5.007, 23.202], [7.898, 3.311, 14.34], [5.658, 2.785, 16.792], [3.888, 0.826, 19.457], [2.951, 9.579, 17.092], [5.455, 6.653, 19.704], [1.046, 4.556, 18.628], [2.159, 1.885, 19.446], [5.27, 7.594, 24.304], [1.769, 2.345, 24.305], [0.018, 8.89, 24.681], [5.155, 8.534, 20.558], [7.1, 8.374, 18.477], [3.312, 4.672, 21.091], [8.769, 0.869, 22.915], [7.55, 2.821, 17.806], [5.267, 8.842, 22.719], [5.553, 0.928, 15.757], [8.346, 3.966, 16.289], [5.27, 6.119, 22.913], [0.01, 4.847, 21.009], [7.017, 8.891, 24.678], [9.952, 2.698, 14.839], [7.019, 3.642, 24.68], [6.95, 9.691, 21.031], [0.016, 3.641, 24.677], [0.019, 5.009, 23.203], [8.77, 7.594, 24.306], [8.77, 6.121, 22.916], [4.13, 7.88, 17.014], [8.813, 3.401, 20.646], [5.268, 4.277, 20.21], [8.521, 3.568, 12.484], [1.555, 2.717, 16.355], [0.017, 4.262, 16.639], [8.956, 4.359, 18.882], [3.604, 3.483, 16.639], [0.511, 7.3, 13.192], [5.035, 2.201, 20.178], [1.905, 5.225, 15.84], [5.239, 2.688, 12.296], [6.433, 4.591, 18.359], [6.903, 1.658, 14.539], [7.095, 0.855, 17.27], [7.973, 9.418, 16.871], [9.287, 10.388, 15.435], [4.705, 9.546, 18.912], [4.085, 2.423, 14.681], [4.9, 7.144, 14.24], [7.147, 4.699, 21.128], [5.929, 6.647, 17.634], [10.076, 6.053, 19.266], [4.552, 5.432, 16.297], [1.135, 0.263, 16.998], [10.468, 2.272, 20.378], [0.184, 1.092, 15.554], [3.165, 6.903, 15.202], [6.318, 9.55, 15.692], [7.261, 7.093, 16.067]]}, "structure_after_r2SCAN": {"cell_angstrom": [10.5, 10.5, 30.0], "elements": "O O O O O O Si O Si Si Si O O O O O Si Si Si O O O O O O Si Si Si O O O Si O O O O Si O O O O Si O O O O Si Si O O Si Si O O Si O O O O O Si Si Si Si O O O Si O O O Si O O Hf O O Hf Hf Hf O O O Hf O O O O Hf O O O Hf O O Hf O O O O Hf O Hf O O Hf O O O O O O Hf Hf Hf O Hf Hf O O O Hf Hf O Hf O O O Hf O Hf O O O O O O O O Hf Hf O O Hf Pa O O Pa O Pa O O O O O O O Pa O O O O O Pa Nb O O O Nb Pa O O", "tags": "0100011001001011101011011001110111101000011011110111000011000001101010102222111211211221221221212221112212222111221111111222111212112121212222111111111111111111111111111111", "positions_angstrom": [[2.609, 7.785, 8.305], [6.253, 4.421, 14.254], [5.663, 5.964, 8.522], [4.306, 8.141, 6.357], [8.296, 1.01, 6.194], [6.746, 6.792, 12.28], [8.475, 2.602, 11.207], [8.242, 5.737, 7.517], [5.286, 4.387, 8.456], [9.858, 5.895, 13.012], [10.488, 8.053, 6.471], [6.395, 3.799, 7.447], [2.594, 3.361, 12.576], [2.153, 3.563, 5.737], [4.985, 3.814, 9.931], [1.57, 9.873, 9.041], [1.721, 4.559, 11.947], [8.825, 5.439, 6.031], [1.311, 8.277, 9.079], [3.838, 4.085, 7.794], [7.158, 10.06, 10.04], [3.342, 3.501, 18.668], [0.274, 1.742, 6.027], [7.066, 2.631, 10.449], [8.529, 1.056, 11.784], [6.728, 1.001, 6.524], [0.624, 3.317, 6.271], [2.576, 10.091, 13.732], [7.698, 7.08, 9.76], [9.548, 3.116, 10.087], [6.477, 1.127, 8.152], [5.86, 0.162, 9.265], [0.379, 4.63, 12.851], [10.002, 10.122, 10.46], [4.958, 1.084, 10.231], [6.797, 8.0, 7.541], [0.538, 3.297, 9.431], [1.538, 8.068, 5.953], [9.853, 0.628, 8.221], [2.889, 5.972, 6.282], [6.051, 10.086, 6.1], [1.621, 7.48, 12.157], [1.171, 1.814, 9.683], [4.785, 4.361, 5.377], [3.212, 0.702, 12.72], [2.449, 6.037, 12.177], [3.662, 2.239, 13.046], [0.418, 0.414, 9.397], [9.567, 6.902, 5.733], [1.385, 4.334, 10.368], [8.472, 10.126, 11.012], [7.959, 7.215, 11.335], [9.976, 4.324, 5.701], [4.895, 9.647, 8.422], [7.15, 6.618, 8.334], [6.222, 2.207, 5.54], [3.482, 9.938, 15.081], [1.238, 7.78, 10.622], [7.487, 4.775, 5.268], [0.604, 3.731, 7.825], [3.409, 4.463, 6.26], [5.507, 8.925, 7.103], [6.265, 3.812, 5.826], [5.499, 2.529, 10.744], [2.472, 8.642, 12.935], [0.049, 7.833, 8.123], [8.787, 5.762, 14.194], [2.859, 7.511, 6.722], [9.206, 6.208, 11.57], [9.984, 9.557, 6.122], [8.375, 8.731, 11.81], [9.77, 0.587, 6.614], [8.304, 3.267, 22.742], [1.311, 8.518, 22.749], [6.554, 9.932, 23.228], [3.054, 0.872, 24.756], [-0.409, 9.559, 21.004], [1.239, 3.334, 20.44], [1.477, 8.418, 20.68], [4.806, 2.019, 24.33], [1.103, 0.157, 14.152], [3.604, 0.739, 17.364], [3.06, 8.563, 24.708], [-0.021, 0.534, 18.908], [1.622, 9.536, 18.979], [1.307, 5.796, 22.94], [6.557, 6.123, 24.752], [9.681, 5.95, 17.43], [6.556, 4.682, 23.226], [1.307, 3.268, 22.745], [3.009, 7.281, 20.96], [4.809, 3.265, 22.744], [3.055, 9.931, 23.231], [8.944, 9.651, 18.69], [8.306, 8.516, 22.746], [8.256, 8.725, 20.428], [-0.443, 6.123, 24.754], [4.804, 0.545, 22.942], [6.556, 0.873, 24.752], [7.052, 2.08, 19.675], [6.64, 6.264, 14.175], [9.504, 1.778, 17.533], [8.305, 2.02, 24.327], [3.057, 3.314, 24.702], [1.648, 8.038, 15.969], [1.308, 7.267, 24.332], [1.306, 0.546, 22.941], [-0.445, 0.874, 24.754], [3.058, 6.121, 24.752], [3.127, 9.856, 21.13], [0.583, 6.936, 19.708], [8.385, 6.793, 20.085], [-0.444, 9.933, 23.23], [3.056, 4.682, 23.226], [7.69, 3.079, 14.303], [5.388, 2.544, 16.741], [3.469, 0.584, 19.493], [2.712, 9.333, 17.157], [5.046, 6.378, 19.698], [0.682, 4.211, 18.699], [1.722, 1.559, 19.591], [4.807, 7.268, 24.328], [1.306, 2.019, 24.33], [-0.445, 8.564, 24.705], [4.666, 8.239, 20.592], [6.766, 8.174, 18.467], [2.897, 4.346, 21.098], [8.306, 0.543, 22.94], [7.211, 2.639, 17.765], [4.804, 8.517, 22.743], [5.325, 0.709, 15.69], [8.072, 3.73, 16.249], [4.807, 5.794, 22.937], [-0.437, 4.537, 21.038], [6.554, 8.565, 24.702], [9.734, 2.491, 14.843], [6.556, 3.316, 24.704], [6.494, 9.36, 21.042], [-0.447, 3.315, 24.701], [-0.444, 4.683, 23.227], [8.307, 7.268, 24.331], [8.307, 5.795, 22.94], [3.934, 7.651, 16.913], [8.363, 3.122, 20.655], [4.874, 3.892, 20.251], [8.414, 3.507, 12.506], [1.297, 2.433, 16.375], [-0.244, 3.97, 16.66], [8.583, 4.056, 18.871], [3.327, 3.214, 16.638], [0.4, 7.186, 13.196], [4.597, 1.836, 20.389], [1.653, 4.921, 15.874], [5.036, 2.61, 12.283], [6.021, 4.362, 18.373], [6.622, 1.465, 14.444], [6.845, 0.618, 17.21], [7.705, 9.188, 16.84], [9.049, 10.196, 15.437], [4.195, 9.231, 18.906], [3.852, 2.244, 14.664], [4.674, 6.845, 14.279], [6.701, 4.42, 21.153], [5.639, 6.4, 17.693], [9.745, 5.741, 19.291], [4.215, 5.189, 16.376], [0.864, 0.014, 16.987], [9.964, 1.94, 20.383], [-0.016, 0.853, 15.524], [2.914, 6.653, 15.217], [6.146, 9.36, 15.566], [6.998, 6.909, 16.144]]}, "run_times": ["melt and quench of 2 cells with the learned potential PET-MAD, 64 runs (172 atoms): 2,257 to 5,533 s each on 4 vCPUs (AMD EPYC, Intel Xeon).", "r²SCAN relaxation, 128 runs (172 atoms): 308 to 2,374 s each on 16 vCPUs (AMD EPYC, Intel Xeon).", "HSE06 single point, 4 runs (172 atoms): 555 to 691 s each on 16 vCPUs (AMD EPYC)."]}